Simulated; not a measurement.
{"formula": "Ca2ZnO3", "space_group": "Cmc2_1", "property": "point defect", "of": {"defect": "Ca on Zn's site"}, "method": {"name": "r²SCAN supercell at one k-point, searched from several starting structures in PBEsol, relaxed in VASP, given its energies by single points in our DFT code, corrected for its size, and set against HSE06's band edges", "program": "VASP 6.6.1 for the supercells' structures, with our DFT code for their energies, our DFT code for the band edges and the permittivity, and pydefect 0.10.1 for the correction", "known_error": "This sort of defect wasn't checked systematically, but donors' levels deeper than 0.1 eV were 0.4 eV from measured ones on average, and anion vacancies' 0.6 eV; formation energies were 0.5 eV off for Schottky and Frenkel pairs, nearly all in halides, and a like calculation of neutral oxygen vacancies was 0.8 eV off. All those tests but the oxygen vacancies' had VASP's energies for the supercells, and not our DFT code's. The cells weren't relaxed again in our DFT code, which would usually change the energies only slightly."}, "notes": ["Charges from +2 to −2 were calculated, in a supercell of 72 atoms whose images lie 9.7 Å apart. There, at one mean-value k-point, away from Γ, VASP relaxed 16 defect structures with PBEsol, and then, with r²SCAN, the best at each charge that the defect held. A relaxation stops, often at its first step in the second functional, once it is predicted to gain under 4 meV more in the first or 8 meV in the second, and that gain is counted. One that runs out of steps may have up to 50 meV left. The size correction (after Kumagai and Oba) uses a static permittivity of 7.1 to 13.7 by axis.", "An electron that might trap itself beside it wasn't sought. Only the nearest neighbours are listed, so longer bonds may be left out. HSE06 often makes so wide a gap too narrow, by a few tenths of an eV or, in the widest, by over 2 eV, so levels may lie further from one edge or both than is given, and one just inside the true gap may be missed. The edges' error also passes into the formation energies of charged states, and of those with a shallow or localised carrier.", "The remaining notes are on the crystal's structure and ground state.", "The gap in r²SCAN is typically 20 to 30% too narrow, by our tests."], "caution": "Some of these results are doubtful; see the notes after them.", "values": {"host_band_gap_eV": 4.07, "stable_charges": [0], "transition_levels": [], "formation_energy_with_fermi_level_at_valence_band_top_eV": {"0": 0.49}, "formation_energy_with_fermi_level_in_mid_gap_eV": 0.49, "growth_for_these_energies": {"favours_the_defect": "most", "chemical_potentials_from_elements_at_0_K_eV": {"Ca": -3.17, "Zn": 0.0}, "in_equilibrium_with": ["the phases into which the crystal would decompose, in its place", "solid CaO from the Materials Project", "solid ZnO from the Materials Project"]}}, "structure": {"cell": {"a": 11.246, "b": 6.483, "c": 4.83}, "sites": [["Ca", "8b", 0.1601, 0.1772, 0], ["Zn", "4a", 0, 0.3382, 0.4701], ["O", "4a", 0, 0.3683, 0.051], ["O", "8b", 0.1536, 0.1766, 0.5095]], "relaxed_in": "r²SCAN", "starting_structure": "a calculated one from the Alexandria database"}, "ground_state": {"method": "r²SCAN", "program": "our DFT code", "energy_above_hull_meV_per_atom": 100, "magnetic_order": "none"}, "notes_on_the_results": {"notes": ["Aligned by the mean electrostatic potential, HSE06's valence-band top lies 0.79 eV below r²SCAN's, and its conduction-band bottom 0.32 eV above r²SCAN's, whose gap is 2.96 eV with the supercell's settings. Unless it is said below, a deep level stays put while those edges move, so its depth changes by that edge's shift.", "The formation energies and levels are from single points in our DFT code with r²SCAN, at the same k-point, on the structures that VASP relaxed: the perfect cell's and the defect's at charges of +2 and 0, and also as the trapped hole distorts it. The elements' energies are our DFT code's too, as the chemical potentials are. The structures, the spins, the orbitals that decide which states count and the relaxation that follows a capture are VASP's. So are r²SCAN's own gap and band edges above, and the energy by which the perfect crystal traps a carrier, which therefore compares only roughly with the energies here.", "At a charge of 0, it has 5 O at 2.15 to 2.44 Å, where Zn had 4 O at 1.94 to 2.03 Å. At a charge of +1 the defect has the localised hole. It is shared by two O, which close from 2.98 to 2.67 Å and hold 44% and 23% of its orbital.", "At a charge of +2 it or the atoms near it can rearrange, but the best such structure that was found misses being stable by 0.54 eV where it comes nearest: it has 5 O at 2.16 to 2.31 Å, where Zn had 4 O at 1.94 to 2.03 Å, and lies 0.5 Å off the site, and one O atom has moved 0.9 Å off its site, and two O have formed a bond of 1.53 Å.", "These energies put the crystal 100 meV per atom above its competing phases of other formulas, so it is taken as level with them, which narrows the chemical potentials' range or fixes them.", "The following capture's numbers are only for information, and aren't settled, since the energy of one of its two charges isn't. At a charge of +1 the defect can capture an electron from the conduction-band bottom, which frees 3.57 eV. The atoms then move, by 2.5 amu^½ Å in mass-weighted distance, and give 0.89 eV to phonons, so the emission peaks at 2.68 eV. Of that relaxation, 0.35 eV is the correction for the cell's size, mostly for the ions' polarisation beyond it. The motion and its forces are only those within the cell. By the forces that set off that motion, the phonons' mean energy is 55 meV, and so the Huang–Rhys factor is 16. That makes the band 0.52 eV wide at half its height in the cold, and 0.59 eV at 300 K. The two states' parabolas cross 2.0 eV up, which is the classical barrier to capture without light. Any error in HSE06's gap passes into these energies.", "A hole traps itself beside it by 0.52 eV, and in the perfect crystal by 0.57 eV, both by VASP, so the defect hardly binds it, and the energy and levels at a charge of +1 aren't counted.", "These numbers aren't settled, and are only for information. With the Fermi level at the valence-band top, the formation energy came out at 0.53 eV at a charge of +2 and −0.01 eV at +1. A localised carrier's energy is from an orbital of the distorted cell without it, and moves with its band edge from r²SCAN to HSE06. Counted from the valence-band top, the runs put the level (+1/0) at 0.50 eV.", "O₂ is taken as no richer than at 1000 K and 1 bar, and all else is at 0 K. No growth is in equilibrium with so unstable a crystal. Its own atoms' chemical potentials are on average 0.10 eV higher than those that are used, and one element's may be many times that, which would shift the formation energies, but not the levels.", "Another form of this crystal is 2 meV per atom lower, so this one may be unstable to a distortion that this supercell can't hold."]}, "run_times": {"this_property": ["Our DFT code, r²SCAN single point (12 atoms, 48 k-points): 9 s on 4 vCPUs (AMD EPYC).", "Our DFT code, HSE06 single point with band energies (12 atoms, 48 k-points, bands at 1 k-point): 50 s on 16 vCPUs (AMD EPYC).", "Our DFT code, r²SCAN single point with band energies (12 atoms, 150 k-points, bands at 4 k-points): 14 s on 4 vCPUs (AMD EPYC).", "Our DFT code, r²SCAN DFPT Γ-point phonons, permittivity and Born charges with their ground state (12 atoms, 48 k-points, further k-points of its own for the field's response): 32 s on 16 vCPUs (AMD EPYC).", "pydefect, finite-size charge corrections, 18 runs: 2 to 5 s each on 4 vCPUs, summing to 49 s.", "Our DFT code, r²SCAN single point, 4 runs (72 atoms, 1 k-point): from 54 s to 87 s on 4 vCPUs (Intel Xeon), summing to 5.0 min.", "Our DFT code, r²SCAN single point with band energies (12 atoms, 150 k-points, bands at 16 k-points): 38 s on 4 vCPUs (Intel Xeon).", "Its runs, timed or not, include those on the perfect crystal, and any on an element, but not those behind its hull of competing phases."]}}